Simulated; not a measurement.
{"step": "CHNH* → CNH* + H*", "face": "Ru(10-15)", "about": "Part of a network of reactions for the thermal atomic layer deposition of Ru on itself. The slab was cut from the crystal at rev-vdW-DF2's lattice (a = 2.711, c = 4.276 Å), and is 7.2 Å thick, with its lowest 50% of atoms held. It has narrow (0001) terraces, between steps of both close-packed sorts. In rev-vdW-DF2's tests of this slab with Cl, CO and an adatom, a finer k-mesh than the energies' moved an energy of adsorption by up to 0.01 eV (0.6%), a wider cell (where the site was the same) by 0.01 eV (0.6%), and more held layers by 0.13 eV (7.0%), where the percentages are of those energies' mean size.", "method": "Plane-wave PAW DFT in our DFT code. rev-vdW-DF2 made the structures and vibrations, from starts that learned potentials proposed, and r²SCAN+rVV10, optB88-vdW and RPBE are single points on those structures. optB88-vdW is close kin to rev-vdW-DF2, so their agreement shows little, and RPBE has no dispersion, so it binds large fragments too weakly. A star marks what is adsorbed. Each fragment is alone in its cell on a clean face, where a film that grows is crowded and rough. Energies are electronic, with no zero-point energy unless they say so. The slab is Ru80, with its lowest 40 atoms held, in a cell of 1.35 nm² by 22.5 Å, with a dipole correction. Its k-mesh is 2×2 shifted for structures and 3×3 for energies, which are extrapolated from a Gaussian smearing of 0.2 eV. Each energy had a search for lower electronic states. rev-vdW-DF2's also tested for a magnet, and the other methods have spin only where it found one. Wavenumbers are with the slab held still, so by the reduced mass the stretch of a bond to one of its atoms is too low, by up to about half where that atom is much the lighter. Reactants and products are each at their lowest found, and apart, from runs that aren't among those timed here. Atoms count as bonded within 1.22 times the sum of their covalent radii plus 0.1 Å, and hollows of different stacking aren't told apart.", "search": "The learned potential PET-MAD began 18 scans and 40 guesses with the bonds half made, and refined the lowest, which it also tried at 24 other places. Another learned potential climbed from 32 copies of the lowest tops. DFT tried 1 of the lowest paths, and a lower one may exist. Moves between sites and conformers are taken to be faster than the step. One calculator jumped between all these structures, which is the likely cause of any warning on its trajectory's energy.", "known_errors": ["Against 15 barriers of small molecules on Ru, Rh, Ir and NiAl, derived from measurements (three are those of functionals that match molecular beams, one of them RPBE), the mean absolute error was 0.41 eV (46% of the mean size) in rev-vdW-DF2, 0.50 (55%) in r²SCAN+rVV10, 0.35 (39%) in optB88-vdW and 0.16 (18%) in RPBE. On average rev-vdW-DF2 put the 7 from the gas 0.56 eV (77%) too low, the 5 splittings on the surface 0.29 eV (31%) too low and the 3 recombinations 0.28 eV (22%) too high. In rev-vdW-DF2, 29 differences between them of over 0.2 eV (0.87 on average) were 58% off, and 86% had the right sign. So rev-vdW-DF2 missed our pass mark (0.2 eV and 25%, with differences under 50% off and 85% right in sign). RPBE met it. Trends between faces are barely tested. No measured case had a halogen, a precursor or a large ligand, or was on Mo or a silicide.", "A random 162 steps were searched again on PET-MAD alone, about three times as hard and from another seed. In rev-vdW-DF2 its top was over 0.1 eV lower (about 14% of a typical barrier) in 24, and that much higher in 11. Only 10 of the lower ones were converged saddles that lead to the products, and those were at most 0.5 eV lower.", "As a test of the program alone, VASP made r²SCAN+rVV10 single points on the same structures for 1099 steps of smaller fragments without spin. Its barriers differed from our DFT code's by a mean 0.004 eV (0.6% of their mean size), and by at most 0.03."], "outcome": "The top is a saddle that was converged on DFT's forces, with a negative curvature along its mode. DFT relaxations from its two sides gave the structures before and after it. Those could stop at 0.05 eV/Å, so either may be a shelf and no true minimum.", "top_above_the_reactants_eV": {"rev-vdW-DF2": 0.14, "r²SCAN+rVV10": 0.13, "optB88-vdW": 0.16, "RPBE": 0.14, "range": "0.03 eV, 21% of their mean size (0.03 eV without RPBE)"}, "reaction_energy_eV": {"rev-vdW-DF2": -0.61, "r²SCAN+rVV10": -0.65, "optB88-vdW": -0.62, "RPBE": -0.63, "range": "0.04 eV, 6% of their mean size (0.04 eV without RPBE)", "signs": "agree"}, "rates": {"about": "By transition-state theory, at kT/h over the highest in free energy of the top and the two sides, with no tunnelling, diffusion or count of equivalent paths. Where two fragments meet, a constant is per site, and is to be multiplied by both coverages. The adsorbate's atoms vibrate harmonically on a rigid slab, with imaginary modes and those under 50 cm⁻¹ raised to that, which understates the entropy of what is loosely bound.", "°C": [200, 300, 400], "forward": {"rev-vdW-DF2_zero_point_change_to_the_top_eV": -0.11, "rev-vdW-DF2_prefactor_over_the_top_at_300_°C_per_s": "1.1e+13", "log10_rate_constant_per_s": {"rev-vdW-DF2": [12.7, 12.8, 12.9], "r²SCAN+rVV10": [12.7, 12.8, 12.9], "optB88-vdW": [12.4, 12.6, 12.7], "RPBE": [12.7, 12.8, 12.9], "range": [0.3, 0.2, 0.2], "range_without_RPBE": [0.3, 0.2, 0.2]}}, "backward": {"rev-vdW-DF2_zero_point_change_to_the_top_eV": -0.02, "rev-vdW-DF2_prefactor_over_the_top_at_300_°C_per_s": "8.5e+12", "log10_rate_constant_per_s": {"rev-vdW-DF2": [5.2, 6.6, 7.5], "r²SCAN+rVV10": [4.7, 6.2, 7.2], "optB88-vdW": [4.9, 6.3, 7.3], "RPBE": [4.9, 6.3, 7.4], "range": [0.5, 0.4, 0.3], "range_without_RPBE": [0.5, 0.4, 0.3]}}}, "in_rev-vdW-DF2": {"apart": {"CHNH*": "C to 3 Ru; H to 1 Ru; N to 2 Ru", "CNH*": "C to 3 Ru; N to 2 Ru", "H*": "H to 2 Ru"}, "along_the_path": {"before": {"eV_against_the_top_on_the_structures_mesh": -0.14, "parting_C1–H2_Å": 1.17, "bonded": "C to 3 Ru; H to 1 Ru; N to 2 Ru"}, "top": {"eV_against_the_top_on_the_structures_mesh": 0.0, "parting_C1–H2_Å": 1.52, "bonded": "C to 3 Ru; H to 1 Ru; N to 2 Ru"}, "after": {"eV_against_the_top_on_the_structures_mesh": -0.73, "parting_C1–H2_Å": 3.27, "bonded": "C to 3 Ru; H to 3 Ru; N to 2 Ru"}}, "at_the_top": {"bonds_to_the_slab_Å": {"C1–Ru(s)": [2.06, 2.06, 2.07], "H2–Ru(s)": [1.69], "N3–Ru(s)": [2.15, 2.16]}, "own_bonds_Å": {"C1–N3": 1.4, "N3–H4": 1.03}, "bader_charge_e": -0.75, "bader_charges_e": {"C1": -0.03, "H2": -0.06, "N3": -1.05, "H4": 0.39}, "work_function_eV": {"clean": 4.87, "with_it": 4.61}, "d_band_centre_of_the_bonded_atoms_when_clean_eV": -1.45, "largest_move_of_a_slab_atom_Å": 0.13, "wavenumbers_cm-1": "750i 288 353 390 405 433 577 624 1079 1143 1803 3328", "structure_Å": "C1 0.00 0.00 -0.02; H2 -1.21 -0.13 0.88; N3 1.09 0.12 0.86; H4 0.88 0.09 1.86; Ru(s) 0.09 1.43 -1.50; Ru(s) 0.40 -1.38 -1.50; Ru(s) -1.96 -0.21 -0.64; Ru(s) 2.35 1.58 -0.09; Ru(s) 2.63 -1.04 -0.09"}}, "run_times": ["a search for a fragment's poses with the learned potential PET-MAD (84 atoms): 153 s on 16 vCPUs (AMD EPYC).", "a search for a step's saddles with the learned potential PET-MAD (84 atoms): 1,321 s on 16 vCPUs (Intel Xeon).", "rev-vdW-DF2 search for a saddle and its ends in our DFT code, with the learned potential PET-MAD choosing the steps (84 atoms): 776 s on 16 vCPUs (AMD EPYC).", "rev-vdW-DF2 relaxation of a slab in our DFT code (80 atoms): 45 s on 16 vCPUs (AMD EPYC).", "rev-vdW-DF2 single point on a slab in our DFT code, with a search for lower electronic states, 3 runs (80 to 84 atoms): 29 to 407 s each on 16 vCPUs (AMD EPYC).", "r²SCAN+rVV10 single point on a slab in our DFT code, with a search for lower electronic states, 2 runs (80 to 84 atoms): 156 to 272 s each on 16 vCPUs (AMD EPYC, Intel Xeon).", "optB88-vdW single point on a slab in our DFT code, with a search for lower electronic states, 2 runs (80 to 84 atoms): 54 to 55 s each on 16 vCPUs (AMD EPYC).", "RPBE single point on a slab in our DFT code, with a search for lower electronic states, 2 runs (80 to 84 atoms): 37 to 51 s each on 16 vCPUs (AMD EPYC, Intel Xeon).", "searches for saddles and their ends with a learned potential, and not DFT (84 atoms): 25 s on one shared H100.", "rev-vdW-DF2 force constants of an adsorbate by finite differences in our DFT code (84 atoms): 508 s on 16 vCPUs (AMD EPYC)."]}